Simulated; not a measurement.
{"formula": "HfSnSb", "space_group": "P4/nmm", "property": "plasma frequency and Fermi velocity", "method": {"name": "r²SCAN", "program": "The DFT code and BoltzTraP2 26.3.1", "known_error": "In our tests on 28 metals, its plasma frequencies missed the measured ones by 13% in the median and were mostly too high, most of all in the magnets Fe and FeSn, at 1.7 and 2.6 times the measured."}, "notes": ["BoltzTraP2 interpolated the bands from 360 irreducible k-points. The sums over the Fermi surface are at 300 K, without spin–orbit coupling. The plasma frequency is Drude's, unscreened. All electrons are taken to have one mean free path λ, which isn't calculated. Correlations that make electrons heavier are left out.", "The remaining notes are on the crystal's structure and ground state.", "r²SCAN puts grey tin, the reference for Sn, about 0.1 eV per atom too far below white tin, the metal (against the real difference in Mehl et al., arXiv:2010.07168). So a metal's formation energy can be about 0.1 eV too high for each Sn atom, as our fit to measured intermetallics also finds, with a wide scatter. That changes its energy above the hull only where elemental Sn is a competing phase."], "structure": {"origin_choice": 2, "cell": {"a": 4.016, "c": 8.764}, "sites": [["Hf", "2c", 0.25, 0.25, 0.2675], ["Sn", "2a", 0.75, 0.25, 0], ["Sb", "2c", 0.25, 0.25, 0.6156]], "relaxed_in": "r²SCAN", "starting_structure": "a calculated one from the Alexandria database"}, "values": {"plasma_frequency_eV": 4.66, "rms_fermi_velocity_1e5_m_per_s": 7.19, "resistivity_times_mean_free_path_1e-16_ohm_m2": 17.7, "lowest_plasma_frequency_eV": 2.6, "highest_plasma_frequency_eV": 5.41, "resistivity_times_mean_free_path_along_best_axis_1e-16_ohm_m2": 13.3, "resistivity_times_mean_free_path_along_worst_axis_1e-16_ohm_m2": 49.7}, "ground_state": {"method": "r²SCAN", "program": "dft", "energy_above_hull_meV_per_atom": 33, "magnetic_order": "none"}, "notes_on_the_results": {"notes": ["The plasma frequency is 5.41 eV in the ab plane and 2.60 along c, with a root mean square of 4.66. On their own k-mesh, these sums have 0.38 states per eV and atom at the Fermi level.", "The resistivity times λ is 13.3 × 10⁻¹⁶ Ω m² in the ab plane and 49.7 along c, with a harmonic mean of 17.7."]}, "run_times": {"this_property": ["r²SCAN single point with band energies, 2 runs (6 atoms, 294 k-points): 11 s (bands at 65 k-points) and 13 s (bands at 147 k-points) on 4 vCPUs (AMD EPYC).", "r²SCAN single point with band energies, 3 runs (6 atoms, 294 k-points): from 9 s (bands at 360 k-points) to 11 s (bands at 320 k-points) on 16 vCPUs (AMD EPYC), summing to 29 s.", "BoltzTraP2, band interpolation and Boltzmann transport, 3 runs (6 atoms, 4 bands): from 4 s (147 irreducible k-points) to 7 s (360 irreducible k-points) on 4 vCPUs (AMD EPYC), summing to 17 s.", "Together these used 10 vCPU-minutes."]}}